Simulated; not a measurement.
{"series": "Capture at the (+2/+1) level of defects on a site of Hf in monoclinic HfO₂", "what_changes": "the atom that is put in", "about": "These values are gathered from the members' own records, and the series may have further members that aren't given here. A pair of members is compared in the methods that have both. The methods disagree on it if two put it in opposite orders, each by more than any stated margin, and it's otherwise too close to tell if one is within that margin. Signs are counted likewise. A percentage is null where the mean size is within the margin. Agreement between methods doesn't show that they're right.", "quantities": [{"quantity": "the level above the valence band, in eV", "methods_and_checks": ["DFT, in supercells of 120 to 224 sites, with the screened hybrid HSE06, r²SCAN with 1/ε∞ of exact exchange (DD-r²SCAN), the middle-range hybrid HISS and plain r²SCAN. Each has its own band edges and its own curves, along the line between the two charges' minima. A small v is a vacancy. HSE06's levels passed their lab check, missing 55 measured ones, mostly in Si, Ge and GaN, by 0.13 eV on average (10% of the gap), while HISS's and r²SCAN's failed it. HSE06's differences within a host missed by 0.14 eV, nearly their own mean size, its only three in oxides were about 0.4 eV too shallow, and no gate oxide or silicon nitride was checked."], "members": [{"member": "Li_Hf", "note": "Its own record has further notes. It's outside the gap in r²SCAN. The search for starts, in HSE06 or r²SCAN, met a state well under its own lowest Li_Hf(+2), at this charge or another, in which the host had rearranged further or another defect had formed. That state wasn't taken as a start. The search for starts, in HSE06 or r²SCAN, met a state well under its own lowest Li_Hf(+1), at this charge or another, in which the host had rearranged further or another defect had formed. That state wasn't taken as a start.", "DD-r²SCAN": 0.72, "HISS": 0.75}, {"member": "Na_Hf", "note": "Its own record has further notes. It's outside the gap in r²SCAN. The search for starts, in HSE06 or r²SCAN, met a state well under its own lowest Na_Hf(+1), at this charge or another, in which the host had rearranged further or another defect had formed. That state wasn't taken as a start.", "HSE06": 0.42, "DD-r²SCAN": 0.85, "HISS": 0.87, "r²SCAN": -0.21}, {"member": "Mg_Hf", "note": "Its own record has further notes. The search for starts, in HSE06 or r²SCAN, met a state well under its own lowest Mg_Hf(+2), at this charge or another, in which the host had rearranged further or another defect had formed. That state wasn't taken as a start. The search for starts, in HSE06 or r²SCAN, met a state well under its own lowest Mg_Hf(+1), at this charge or another, in which the host had rearranged further or another defect had formed. That state wasn't taken as a start.", "DD-r²SCAN": 0.63}, {"member": "V_Hf", "note": "Its own record has further notes. It's outside the gap in r²SCAN. The search for starts, in HSE06 or r²SCAN, met a state well under its own lowest V_Hf(+2), at this charge or another, in which the host had rearranged further or another defect had formed. That state wasn't taken as a start.", "HSE06": 0.32, "DD-r²SCAN": 0.79, "HISS": 0.79, "r²SCAN": -0.29}, {"member": "Cr_Hf", "note": "Its own record has further notes. It's outside the gap in r²SCAN.", "HSE06": 0.34, "DD-r²SCAN": 0.82, "HISS": 0.83}, {"member": "Mn_Hf", "note": "Its own record has further notes.", "HSE06": 0.28, "HISS": 0.81}, {"member": "Fe_Hf", "note": "Its own record has further notes. It's outside the gap in r²SCAN. The search for starts, in HSE06 or r²SCAN, met a state well under its own lowest Fe_Hf(+2), at this charge or another, in which the host had rearranged further or another defect had formed. That state wasn't taken as a start.", "HSE06": 0.3, "DD-r²SCAN": 0.76, "HISS": 0.76, "r²SCAN": -0.26}, {"member": "Ni_Hf", "note": "Its own record has further notes. It's outside the gap in r²SCAN. The search for starts, in HSE06 or r²SCAN, met a state well under its own lowest Ni_Hf(+2), at this charge or another, in which the host had rearranged further or another defect had formed. That state wasn't taken as a start. The search for starts, in HSE06 or r²SCAN, met a state well under its own lowest Ni_Hf(+1), at this charge or another, in which the host had rearranged further or another defect had formed. That state wasn't taken as a start.", "DD-r²SCAN": 0.81, "HISS": 0.81, "r²SCAN": -0.23}, {"member": "Mo_Hf", "HSE06": 1.93, "DD-r²SCAN": 2.23, "HISS": 2.13}, {"member": "Tc_Hf", "HSE06": 1.03, "DD-r²SCAN": 1.25, "HISS": 1.15, "r²SCAN": 0.56}, {"member": "Ru_Hf", "note": "Its own record has further notes.", "HSE06": 0.47, "DD-r²SCAN": 0.66, "r²SCAN": 0.09}, {"member": "Rh_Hf", "note": "Its own record has further notes. It's outside the gap in r²SCAN. The search for starts, in HSE06 or r²SCAN, met a state well under its own lowest Rh_Hf(+2), at this charge or another, in which the host had rearranged further or another defect had formed. That state wasn't taken as a start.", "DD-r²SCAN": 0.81}, {"member": "Pd_Hf", "note": "Its own record has further notes.", "HSE06": 0.26, "DD-r²SCAN": 0.74, "HISS": 0.76}, {"member": "Cd_Hf", "note": "Its own record has further notes. It's outside the gap in r²SCAN.", "HSE06": 0.23, "DD-r²SCAN": 0.73, "HISS": 0.79, "r²SCAN": -0.21}, {"member": "La_Hf", "note": "Its own record has further notes. The search for starts, in HSE06 or r²SCAN, met a state well under its own lowest La_Hf(+2), at this charge or another, in which the host had rearranged further or another defect had formed. That state wasn't taken as a start. The search for starts, in HSE06 or r²SCAN, met a state well under its own lowest La_Hf(+1), at this charge or another, in which the host had rearranged further or another defect had formed. That state wasn't taken as a start.", "HSE06": 0.23, "DD-r²SCAN": 0.72, "HISS": 0.75}, {"member": "W_Hf", "HSE06": 2.8, "DD-r²SCAN": 3.12, "HISS": 3.12, "r²SCAN": 2.21}, {"member": "Re_Hf", "HSE06": 1.85, "DD-r²SCAN": 2.11, "HISS": 2.1, "r²SCAN": 1.29}, {"member": "Os_Hf", "note": "Its own record has further notes.", "HSE06": 1.35, "DD-r²SCAN": 1.59, "HISS": 1.56, "r²SCAN": 0.87}, {"member": "Ir_Hf", "note": "Its own record has further notes.", "HSE06": 0.9, "DD-r²SCAN": 1.26, "HISS": 1.13, "r²SCAN": 0.44}, {"member": "Au_Hf", "note": "Its own record has further notes.", "HSE06": 0.26, "DD-r²SCAN": 0.74, "HISS": 0.75}, {"member": "Hg_Hf", "HSE06": 0.91, "DD-r²SCAN": 1.25, "HISS": 1.33}]}, {"quantity": "the mean of the two charges' relaxation energies, in eV", "methods_and_checks": ["DFT, in supercells of 120 to 224 sites, with the screened hybrid HSE06, r²SCAN with 1/ε∞ of exact exchange (DD-r²SCAN), the middle-range hybrid HISS and plain r²SCAN. Each has its own band edges and its own curves, along the line between the two charges' minima. A small v is a vacancy. These missed their lab check: 20 in HSE06, mostly in GaN, were too large by 0.17 eV on average (53% of their mean), as an offset and not a factor, though changes within a host were good to 28%."], "members": [{"member": "Li_Hf", "note": "Its own record has further notes. HSE06's, DD-r²SCAN's, HISS's and r²SCAN's rest on an extended curve.", "DD-r²SCAN": 1.22, "HISS": 1.4, "r²SCAN": 0.36}, {"member": "Na_Hf", "note": "Its own record has further notes. HSE06's, DD-r²SCAN's, HISS's and r²SCAN's rest on an extended curve.", "HSE06": 1.31, "DD-r²SCAN": 1.32}, {"member": "Mg_Hf", "note": "Its own record has further notes. HSE06's, DD-r²SCAN's and HISS's rest on an extended curve.", "HSE06": 1.09, "DD-r²SCAN": 1.27, "HISS": 1.38}, {"member": "V_Hf", "note": "Its own record has further notes. HSE06's, DD-r²SCAN's and r²SCAN's rest on an extended curve.", "HSE06": 1.15, "DD-r²SCAN": 1.28, "HISS": 1.37}, {"member": "Cr_Hf", "note": "Its own record has further notes. HSE06's, DD-r²SCAN's, HISS's and r²SCAN's rest on an extended curve. In HSE06, DD-r²SCAN, HISS and r²SCAN Cr_Hf(+1) changes its electronic state on the way to the conduction band, probably as its remaining hole hops to the carrier's atom.", "HSE06": 1.08, "DD-r²SCAN": 1.19, "HISS": 1.33}, {"member": "Mn_Hf", "note": "Its own record has further notes. HSE06's and DD-r²SCAN's rest on an extended curve.", "HSE06": 0.95, "DD-r²SCAN": 1.11, "HISS": 1.24}, {"member": "Fe_Hf", "note": "Its own record has further notes. HSE06's, DD-r²SCAN's and r²SCAN's rest on an extended curve.", "HSE06": 1.09, "DD-r²SCAN": 1.23, "HISS": 1.33, "r²SCAN": 0.61}, {"member": "Ni_Hf", "note": "Its own record has further notes. HSE06's, DD-r²SCAN's and r²SCAN's rest on an extended curve.", "HSE06": 0.99, "DD-r²SCAN": 1.13, "HISS": 1.31, "r²SCAN": 0.56}, {"member": "Mo_Hf", "DD-r²SCAN": 0.97, "HISS": 1.02, "r²SCAN": 0.83}, {"member": "Tc_Hf", "HSE06": 0.95, "DD-r²SCAN": 0.99, "HISS": 1.06, "r²SCAN": 0.82}, {"member": "Ru_Hf", "note": "Its own record has further notes. HSE06's, DD-r²SCAN's and r²SCAN's rest on an extended curve.", "DD-r²SCAN": 1.32, "HISS": 1.36, "r²SCAN": 1.16}, {"member": "Rh_Hf", "note": "Its own record has further notes. HSE06's, DD-r²SCAN's and r²SCAN's rest on an extended curve.", "DD-r²SCAN": 1.17, "HISS": 1.28, "r²SCAN": 0.5}, {"member": "Pd_Hf", "note": "Its own record has further notes. HSE06's rests on an extended curve.", "HSE06": 0.92, "DD-r²SCAN": 1.01, "HISS": 1.11}, {"member": "Cd_Hf", "note": "Its own record has further notes. HSE06's and DD-r²SCAN's rest on an extended curve.", "DD-r²SCAN": 1.17, "HISS": 1.33, "r²SCAN": 0.32}, {"member": "La_Hf", "note": "Its own record has further notes. HSE06's, DD-r²SCAN's and HISS's rest on an extended curve.", "DD-r²SCAN": 1.24}, {"member": "W_Hf", "HSE06": 0.92, "DD-r²SCAN": 0.96, "HISS": 1.0, "r²SCAN": 0.85}, {"member": "Re_Hf", "HSE06": 0.98, "DD-r²SCAN": 1.01, "HISS": 1.07, "r²SCAN": 0.88}, {"member": "Os_Hf", "note": "Its own record has further notes.", "HSE06": 1.53, "HISS": 1.69}, {"member": "Ir_Hf", "note": "Its own record has further notes.", "HSE06": 0.81, "DD-r²SCAN": 0.86, "HISS": 0.9, "r²SCAN": 0.68}, {"member": "Au_Hf", "note": "Its own record has further notes. HSE06's and DD-r²SCAN's rest on an extended curve.", "HSE06": 1.07, "DD-r²SCAN": 1.19, "HISS": 1.29}, {"member": "Hg_Hf", "HSE06": 1.13, "DD-r²SCAN": 1.17, "HISS": 1.29, "r²SCAN": 0.9}]}, {"quantity": "the classical barrier to capturing an electron, in eV, where the level is in the gap and the curves give one under 2.5", "methods_and_checks": ["DFT, in supercells of 120 to 224 sites, with the screened hybrid HSE06, r²SCAN with 1/ε∞ of exact exchange (DD-r²SCAN), the middle-range hybrid HISS and plain r²SCAN. Each has its own band edges and its own curves, along the line between the two charges' minima. A small v is a vacancy. These missed their lab check: half of 16 in HSE06 were 0.12 to 2.3 eV where the measured activation energy is under 0.09, so a high one doesn't show that the real capture is slow."], "members": [{"member": "Li_Hf", "note": "Its own record has further notes. HSE06's is over 2.5."}, {"member": "Na_Hf", "note": "Its own record has further notes. HSE06's is over 2.5."}, {"member": "Mg_Hf", "note": "Its own record has further notes. HSE06's is over 2.5."}, {"member": "V_Hf", "note": "Its own record has further notes. HSE06's is over 2.5."}, {"member": "Cr_Hf", "note": "Its own record has further notes. HSE06's is over 2.5. In HSE06 Cr_Hf(+1) changes its electronic state on the way to the conduction band, probably as its remaining hole hops to the carrier's atom."}, {"member": "Mn_Hf", "note": "Its own record has further notes. HSE06's is over 2.5."}, {"member": "Fe_Hf", "note": "Its own record has further notes. HSE06's is over 2.5."}, {"member": "Ni_Hf", "note": "Its own record has further notes. HSE06's is over 2.5."}, {"member": "Mo_Hf", "note": "r²SCAN's rests on an extended curve."}, {"member": "Tc_Hf", "note": "HSE06's is over 2.5."}, {"member": "Ru_Hf", "note": "Its own record has further notes. HSE06's is over 2.5."}, {"member": "Rh_Hf", "note": "Its own record has further notes. HSE06's is over 2.5."}, {"member": "Pd_Hf", "note": "Its own record has further notes. HSE06's is over 2.5."}, {"member": "Cd_Hf", "note": "Its own record has further notes. HSE06's is over 2.5."}, {"member": "La_Hf", "note": "Its own record has further notes. HSE06's is over 2.5."}, {"member": "W_Hf", "note": "HSE06's rests on an extended curve."}, {"member": "Re_Hf"}, {"member": "Os_Hf", "note": "Its own record has further notes. HSE06's and r²SCAN's rest on an extended curve."}, {"member": "Ir_Hf", "note": "Its own record has further notes. HSE06's is over 2.5."}, {"member": "Au_Hf", "note": "Its own record has further notes. HSE06's is over 2.5."}, {"member": "Hg_Hf", "note": "HSE06's is over 2.5."}]}, {"quantity": "the classical barrier to capturing a hole, in eV, where the level is in the gap and the curves give one under 2.5", "methods_and_checks": ["DFT, in supercells of 120 to 224 sites, with the screened hybrid HSE06, r²SCAN with 1/ε∞ of exact exchange (DD-r²SCAN), the middle-range hybrid HISS and plain r²SCAN. Each has its own band edges and its own curves, along the line between the two charges' minima. A small v is a vacancy. These missed their lab check: half of 16 in HSE06 were 0.12 to 2.3 eV where the measured activation energy is under 0.09, so a high one doesn't show that the real capture is slow."], "members": [{"member": "Li_Hf", "note": "Its own record has further notes. HSE06's, DD-r²SCAN's and HISS's rest on an extended curve.", "DD-r²SCAN": 0.04, "HISS": 0.07}, {"member": "Na_Hf", "note": "Its own record has further notes. DD-r²SCAN's and HISS's rest on an extended curve.", "DD-r²SCAN": 0.03, "HISS": 0.05}, {"member": "Mg_Hf", "note": "Its own record has further notes. HSE06's and DD-r²SCAN's rest on an extended curve.", "DD-r²SCAN": 0.07, "HISS": 0.09}, {"member": "V_Hf", "note": "Its own record has further notes. DD-r²SCAN's rests on an extended curve.", "DD-r²SCAN": 0.04, "HISS": 0.06}, {"member": "Cr_Hf", "note": "Its own record has further notes. DD-r²SCAN's rests on an extended curve.", "DD-r²SCAN": 0.03, "HISS": 0.05}, {"member": "Mn_Hf", "note": "Its own record has further notes. DD-r²SCAN's rests on an extended curve.", "DD-r²SCAN": 0.03, "HISS": 0.04}, {"member": "Fe_Hf", "note": "Its own record has further notes. DD-r²SCAN's rests on an extended curve.", "DD-r²SCAN": 0.04, "HISS": 0.06}, {"member": "Ni_Hf", "note": "Its own record has further notes. DD-r²SCAN's rests on an extended curve.", "DD-r²SCAN": 0.03, "HISS": 0.05}, {"member": "Mo_Hf"}, {"member": "Tc_Hf", "HSE06": 0.0, "DD-r²SCAN": 0.03, "HISS": 0.01, "r²SCAN": 0.02}, {"member": "Ru_Hf", "note": "Its own record has further notes. DD-r²SCAN's and r²SCAN's rest on an extended curve.", "DD-r²SCAN": 0.07}, {"member": "Rh_Hf", "note": "Its own record has further notes. DD-r²SCAN's rests on an extended curve.", "DD-r²SCAN": 0.02, "HISS": 0.04}, {"member": "Pd_Hf", "note": "Its own record has further notes.", "DD-r²SCAN": 0.02, "HISS": 0.03}, {"member": "Cd_Hf", "note": "Its own record has further notes. HSE06's, DD-r²SCAN's and HISS's rest on an extended curve.", "DD-r²SCAN": 0.04, "HISS": 0.06}, {"member": "La_Hf", "note": "Its own record has further notes. HSE06's, DD-r²SCAN's and HISS's rest on an extended curve.", "DD-r²SCAN": 0.04, "HISS": 0.08}, {"member": "W_Hf"}, {"member": "Re_Hf", "note": "HSE06's, DD-r²SCAN's and HISS's rest on an extended curve.", "r²SCAN": 0.07}, {"member": "Os_Hf", "note": "Its own record has further notes. HSE06's, DD-r²SCAN's, HISS's and r²SCAN's rest on an extended curve.", "HSE06": 0.0, "DD-r²SCAN": 0.0, "HISS": 0.0, "r²SCAN": 0.04}, {"member": "Ir_Hf", "note": "Its own record has further notes.", "HSE06": 0.01, "DD-r²SCAN": 0.07, "HISS": 0.02, "r²SCAN": 0.02}, {"member": "Au_Hf", "note": "Its own record has further notes. DD-r²SCAN's rests on an extended curve.", "DD-r²SCAN": 0.04, "HISS": 0.06}, {"member": "Hg_Hf", "HSE06": 0.01, "DD-r²SCAN": 0.01, "HISS": 0.0, "r²SCAN": 0.08}]}]}